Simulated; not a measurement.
{"formula": "AgZn2AlTe4", "space_group": "I-42m", "property": "point defect", "of": {"defect": "Si on Al's site"}, "method": {"name": "HSE06 supercell at one k-point, with the atoms held where r²SCAN+rVV10 left them after a search in PBEsol, and corrected for its size", "program": "VASP 6.6.1, with our DFT code for the band gap and the permittivities, and pydefect 0.10.1 for the correction", "known_error": "Twenty donors' levels were 0.13 eV from measured ones on average, but the eight deeper than 0.1 eV were 0.3 off and the worst 1.2."}, "notes": ["Charges from +1 to −3 were calculated, in a supercell of 48 atoms whose images lie 11.5 Å apart. There, at one mean-value k-point, away from Γ, VASP relaxed 18 defect structures with PBEsol, and then, with r²SCAN+rVV10, the best at each charge that the defect held. A relaxation stops, often at its first step in the second functional, once it is predicted to gain under 4 meV more in the first or 8 meV in the second, and that gain is counted. One that runs out of steps may have up to 50 meV left. The size correction (after Kumagai and Oba) uses a static permittivity of 10.0 to 10.1 by axis.", "Only the nearest neighbours are listed, so longer bonds may be left out.", "The remaining notes are on the crystal's structure and ground state.", "r²SCAN+rVV10 puts Cu's and Ag's filled d levels too high, so such a compound's gap is typically 0.6 to 1.1 eV too narrow, and can close.", "With spin–orbit coupling a gap in r²SCAN+rVV10 is usually too narrow, so it needn't be nearer the real one than the gap without."], "values": {"host_band_gap_eV": 2.08, "stable_charges": [1, -1], "further_charges_may_be_stable": true, "transition_levels": [{"charges": "+1/-1", "above_valence_band_eV": 1.61, "below_conduction_band_eV": 0.47}]}, "structure": {"cell": {"a": 6.202, "c": 12.129}, "sites": [["Ag", "2a", 0, 0, 0], ["Zn", "4d", 0, 0.5, 0.25], ["Al", "2b", 0, 0, 0.5], ["Te", "8i", 0.2406, 0.2406, 0.3719]], "relaxed_in": "r²SCAN+rVV10", "starting_structure": "a calculated one, made by putting other elements into a structure from the Materials Project or the Crystallography Open Database and relaxing it with the learned potential PET-OMat"}, "ground_state": {"method": "r²SCAN+rVV10", "program": "our DFT code", "energy_above_hull_meV_per_atom": 5, "magnetic_order": "none"}, "notes_on_the_results": {"notes": ["VASP then ran HSE06 on four of the defect's structures and on the perfect cell, with the atoms held. Those are the states that were stable in r²SCAN or might become so, and the hybrid hasn't tested any other charge. The valence-band top is the perfect cell's highest level, moved by r²SCAN's step from its k-point to the true top, and the gap of 2.1 eV is HSE06's by our DFT code. These values leave out spin–orbit coupling, which narrows the ground state's gap by 0.22 eV.", "As the Fermi level rises through the gap, the defect's charge goes from +1 to −1. (+1/−1) lies 1.61 eV above the valence-band top and 0.47 eV below the conduction-band bottom. It takes more than one electron at once, but there the charge 0 lies 0.03 eV higher, so near that a negative U isn't shown.", "Counting from the valence-band top, the study from r²SCAN+rVV10's energies, in the same gap, has (+1/−1) at 1.52 eV.", "At a charge of +1, it has 4 Te at 2.55 Å, where Al had 4 Te at 2.62 Å. At a charge of −1, it has 3 Te at 2.66 Å, 1 Ag at 3.04 Å and 2 Zn at 3.08 to 3.12 Å, where Al had 4 Te at 2.62 Å (of which 1 Te is now 4.20 Å away), and lies 1.9 Å off the site."]}, "run_times": {"this_property": ["Our DFT code, r²SCAN single point, 2 runs (8 atoms): 8 s (36 k-points) and 14 s (200 k-points) on 4 vCPUs (Intel Xeon 6975P-C).", "Our DFT code, r²SCAN single point with band energies, 3 runs (8 atoms): from 8 s (36 k-points, bands at 13 k-points) to 22 s (36 k-points, bands at 49 k-points) on 4 vCPUs, summing to 38 s.", "Our DFT code, HSE06 single point with band energies (8 atoms, 75 k-points, bands at 2 k-points): 61 s on 16 vCPUs (Intel Xeon).", "Our DFT code, r²SCAN DFPT Γ-point phonons, permittivity and Born charges with their ground state (8 atoms, 75 k-points, 7×7×7 k-mesh for the density and further k-points of its own for the field's response): 3.4 min on 4 vCPUs (Intel Xeon 6975P-C).", "pydefect, finite-size charge corrections, 27 runs: 2 to 4 s each on 4 vCPUs, summing to 77 s.", "Its runs, timed or not, include those on the perfect crystal, and the semilocal search for the defect's structures."]}}